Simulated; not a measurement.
{"formula": "Sr3IrO6", "space_group": "R-3", "property": "surface energy and band edges", "of": {"face": "(0 1 -1 2)", "termination": "Sr, with 2 O at 0.12 Å, Sr at 0.21 Å and 2 O at 0.70 Å beneath it as cut"}, "method": {"name": "r²SCAN on a slab, with HSE06 for the band edges that are marked so", "program": "dft", "known_error": "Magnets with a gap are untested, and on ten faces of other crystals ionisation energies were on average 0.8 eV too low in r²SCAN and 0.4 eV off in HSE06, and up to 1.7 and 1.1 too low."}, "notes": ["The slab was started in the crystal's magnetic order, and no other was tried at the face.", "The moments are sizes, for each element's outermost atoms, however deep those lie. Each is within a sphere whose radius is about 0.4 of its atom's shortest bond, so a change in that bond at the face changes the value by that alone.", "The cut breaks 14.9 Sr–O (2.45 to 2.48 Å) bonds per nm², for the two new faces together.", "The slab's atoms weren't shaken in DFT, so any distortion that orders the orbitals at the face may have been missed. In our tests with a U on six faces whose ions have a choice of orbitals, shaking lowered two surface energies, by 12 and 23%.", "The slab is bare and stoichiometric. A learned potential (PET-OMat) chose its cut and starting positions, from which r²SCAN relaxed it, with its middle held. A reconstruction may have been missed.", "The remaining notes are on the crystal's structure and ground state.", "With spin–orbit coupling a gap in r²SCAN is usually too narrow, so it needn't be nearer the real one than the gap without.", "The magnetic orders were compared without spin–orbit coupling, which is strong on Ir, and can change which is lowest.", "r²SCAN can choose the wrong magnetic order, or give one to a crystal that really has none."], "caution": "Some of these results are doubtful; see the notes after them.", "structure": {"cell": {"a": 9.841, "c": 11.389}, "sites": [["Sr", "18f", 0.0409, 0.27, 0.2039], ["Ir", "3a", 0, 0, 0], ["Ir", "3b", 0, 0, 0.5], ["O", "18f", 0.0261, 0.1724, 0.9014], ["O", "18f", 0.0255, 0.1768, 0.4059]], "relaxed_in": "r²SCAN", "starting_structure": "a calculated one from the Alexandria database", "slab": {"atoms": 100, "thickness_A": 23.7, "surface_cell": {"a": 6.83, "b": 9.84, "gamma": 90.0}}}, "values": {"surface_energy_J_per_m2": 0.91, "ionisation_energy_eV": 3.78, "electron_affinity_eV": 2.85, "ionisation_energy_hse06_eV": 4.69, "electron_affinity_hse06_eV": 2.54, "gap_at_face_eV": 0.93, "tensile_surface_stress_averaged_over_directions_N_per_m": -0.2, "outer_atoms_move_out_from_slab_middle_A": {"Sr": -0.57}, "moment_within_spheres_of_topmost_atoms_μB": {"Ir": 1.1}, "their_moment_within_spheres_in_the_crystal_μB": {"Ir": 1.19}}, "ground_state": {"method": "r²SCAN", "program": "dft", "energy_above_hull_meV_per_atom": 38, "magnetic_order": "ferrimagnetic"}, "notes_on_the_results": {"notes": ["Those differ slightly, which adds to the error of any difference between the runs, and can by itself fail a check.", "The values leave out spin–orbit coupling, which takes the crystal's gap from 0.93 to 0.79 eV, and can move both band edges.", "The remaining notes are on the crystal's structure and ground state.", "The crystal lies 38 meV per atom above another structure of this formula, one built by analogy with a form of Sr₃WO₆, in space group P1.", "Its opposed Ir moments are equal, as in an antiferromagnet, and it counts as ferrimagnetic only because no symmetry relates their sites.", "Without a U, the gap in r²SCAN of a compound with moments on an open d shell can be several times too narrow."]}, "run_times": {"this_property": ["The learned potential PET-OMat, first guess at the structure, which DFT may not use (20 atoms): 10 s on 4 vCPUs (AMD EPYC).", "The learned potential PET-OMat, screening and relaxations of candidate slabs, 4 runs: from 1.7 min (at most 96 atoms, 1 face) to 5.6 min (at most 96 atoms, 12 faces) on 16 vCPUs (AMD EPYC), summing to 17 min.", "r²SCAN relaxation in a fixed cell, 6 runs (spin-polarised, cell with vacuum): from 1.7 min (60 atoms, 12 k-points, 5 steps) to 6.8 min (120 atoms, 8 k-points, 6 steps) on 16 vCPUs (AMD EPYC), summing to 22 min.", "r²SCAN single point, 22 runs (spin-polarised): from 11 s (20 atoms, 5×5×5 k-mesh) to 16 min (100 atoms, 48 k-points, cell with vacuum) on 16 vCPUs (AMD EPYC), summing to 78 min.", "r²SCAN single point with band energies, 4 runs (spin-polarised): from 8 s (20 atoms, 54 k-points, bands at 1 k-point) to 8.1 min (120 atoms, 15 k-points, bands at 17 k-points, cell with vacuum) on 16 vCPUs (AMD EPYC), summing to 19 min.", "r²SCAN single point with band energies (20 atoms, 3×3×3 k-mesh, bands at 1 k-point, spin-polarised): 12 s on 4 vCPUs (AMD EPYC).", "HSE06 single point with band energies (20 atoms, 3×3×3 k-mesh, bands at 3 k-points, spin-polarised): 40 s on 16 vCPUs (AMD EPYC).", "HSE06 single point, 3 runs (6 k-points, spin-polarised, cell with vacuum): from 5.1 min (60 atoms) to 22 min (80 atoms) on 16 vCPUs (AMD EPYC), summing to 35 min.", "r²SCAN relaxation in a fixed cell, with its SCF unconverged (80 atoms, 8 k-points, spin-polarised, cell with vacuum, 5 steps): 39 min on 16 vCPUs (AMD EPYC).", "r²SCAN relaxation in a fixed cell (80 atoms, 8 k-points, spin-polarised, cell with vacuum, 18 steps): 3.7 h on 32 vCPUs (AMD EPYC).", "Together these used 176 vCPU-hours.", "These runs were for 6 cuts of its faces together."]}}